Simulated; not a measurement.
{"formula": "Pd14AuSb", "space_group": "Amm2", "property": "magnetic ground state among collinear orders", "method": {"name": "r²SCAN", "program": "dft", "known_error": "On metals with no moment on V to Ni or in an f shell in our tests, it told rightly whether a magnet has a net moment or is an antiferromagnet in 4 of 7, gave moments to 7 of 18 that have no magnetic order, and made weak magnets' moments several times too large. Its competing phases and elements may have used any of our builds. Put on one zero, their energies agreed within 0.13 meV per atom in nine of ten, but about one magnetic run in fifty ended in another state."}, "notes": ["The moments are spins alone, and a site's is that within a sphere whose radius is about 0.4 of its atom's shortest bond.", "A label such as Pd1 counts that element's sites, in the structure's order.", "The values with spin–orbit coupling rest on a further run, with no atom moved and the spins started along c. All the others leave it out."], "caution": "Some of these results are doubtful; see the notes after them.", "values": {"magnetic_order": "ferromagnetic", "kind_of_order_is_decided_in_this_method": false, "net_moment_μB_per_formula_unit": 2.55, "magnetisation_T": 0.12, "site_moments_μB": {"Pd1": 0.31, "Pd2": 0.22, "Pd3": 0.22, "Pd4": 0.17, "Pd5": 0.33, "Pd6": 0.06, "Pd7": 0.15}, "spin_polarisation_at_fermi_level_percent": -49, "with_spin_orbit": {"sizes_of_spin_moments_μB": {"Pd": {"from": 0.05, "to": 0.27}}, "net_spin_moment_μB_per_formula_unit": 2.08}, "without_it_on_the_same_k_points": {"sizes_of_spin_moments_μB": {"Pd": {"from": 0.06, "to": 0.32}}, "net_spin_moment_μB_per_formula_unit": 2.45}, "list_of_orders": [{"order": "parallel spins", "energy_meV_per_magnetic_atom": 0}, {"order": "spins opposed in all of the Pd3–Pd3 pairs at 4.64 Å (0.2 μB on only 3/4 of the Pd)", "energy_meV_per_magnetic_atom": 1.1}, {"order": "no moments", "energy_meV_per_magnetic_atom": 5.8}]}, "structure": {"cell": {"a": 9.12, "b": 5.673, "c": 9.544}, "sites": [["Pd", "2a", 0, 0, 0], ["Pd", "2a", 0, 0, 0.499], ["Pd", "4c", 0.2458, 0, 0.1711], ["Pd", "4c", 0.2485, 0, 0.6708], ["Pd", "4d", 0, 0.2494, 0.7494], ["Pd", "4e", 0.5, 0.249, 0.0928], ["Pd", "8f", 0.2489, 0.2482, 0.9213], ["Au", "2b", 0.5, 0, 0.3419], ["Sb", "2b", 0.5, 0, 0.8419]], "relaxed_in": "r²SCAN", "starting_structure": "a calculated one from the Alexandria database"}, "ground_state": {"method": "r²SCAN", "program": "dft", "energy_above_hull_meV_per_atom": 47}, "notes_on_the_results": {"notes": ["By their coarse meshes of k-points, the list's energies can be several meV off.", "The polarisation is averaged over about 0.1 eV, and is negative since it favours the minority spin.", "The magnetic order is undecided, since the lowest states are too close to rank with confidence. One of them has opposed spins and no net moment, and the values are for another. DFT often gives a metal weak moments that the real one lacks, so this one's may not be real.", "This is the lowest state found from 11 collinear starts. The list's distances and energies, per magnetic atom, are from rougher runs with fewer k-points, on the structure relaxed from parallel spins. The atoms that count as magnetic here are 4/7 of the Pd."]}}